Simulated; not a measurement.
{"material": "amorphous B₄₇N₄₁H₁₂ at 2.816 g/cm³", "nominal_atomic_percent": {"B": 47.0, "H": 12.0, "N": 41.0}, "how_its_cells_were_made": "Learned potentials (NEPs) cooled 6 melts of about 109 atoms (starting temperature 4000 K) at 8.8 to 560 K/ps, at the stated density. Of several coolings of each, the amorphous one of lowest energy was annealed by the learned potential PET-MAD. The amorphous ones were 4 from NEP89. VASP, in r²SCAN+rVV10 without spin, then relaxed each glass's atoms at 0 K. Springs hindered gas molecules from forming while it was hot. The density is an input. So fast a quench leaves far more dangling bonds than a real film has, and the composition may really crystallise or unmix.", "cell": "Number 2 of 4. One cell's values scatter about the glass's.", "atoms_in_the_cell": {"B": 51, "H": 13, "N": 44}, "structure": {"method": "A learned potential's quench, last relaxed in r²SCAN+rVV10 by our DFT code.", "cubic_cell_side_angstrom": 8.863, "positions_angstrom": {"B": [[7.25, 7.97, 6.16], [2.91, 0.27, 2.38], [1.71, 6.0, 5.29], [3.26, 2.58, 6.39], [3.88, 5.27, 6.62], [1.89, 8.55, 5.24], [4.42, 1.61, 7.47], [8.77, 2.98, 3.24], [5.29, 2.38, 3.15], [5.32, 6.89, 5.44], [1.43, 7.05, 3.06], [8.82, 6.35, 6.78], [5.27, 0.45, 5.71], [7.78, 5.07, 6.87], [1.44, 3.55, 5.0], [6.5, 5.99, 2.47], [2.2, 2.37, 2.12], [1.23, 3.67, 0.83], [0.67, 0.15, 7.38], [4.7, 4.4, 1.7], [7.34, 1.37, 6.86], [0.28, 0.26, 3.38], [3.67, 3.63, 8.55], [5.99, 3.57, 7.38], [2.39, 1.26, 4.41], [7.86, 3.76, 5.74], [6.61, 5.77, 8.75], [5.53, 2.92, 5.62], [1.9, 6.05, 0.83], [5.64, 7.73, 0.84], [3.84, 6.62, 2.37], [4.12, 6.07, 8.78], [4.93, 4.73, 4.06], [7.63, 7.99, 8.49], [1.52, 4.95, 3.03], [7.49, 8.28, 1.95], [3.43, 8.2, 4.52], [0.82, 8.33, 0.93], [3.19, 8.07, 0.56], [7.73, 5.33, 3.48], [7.18, 0.98, 2.27], [7.62, 5.65, 5.21], [1.68, 4.69, 7.53], [5.36, 8.56, 2.99], [8.6, 1.65, 8.61], [6.48, 1.11, 0.73], [2.3, 7.09, 7.47], [2.11, 1.46, 0.68], [7.61, 4.02, 1.46], [0.6, 1.79, 5.57], [5.37, 2.27, 0.73]], "H": [[8.74, 6.3, 5.24], [5.14, 3.89, 6.33], [4.48, 0.48, 7.83], [8.54, 4.05, 6.86], [0.33, 1.58, 1.94], [8.3, 8.26, 3.65], [1.1, 3.74, 7.12], [5.49, 0.14, 0.71], [2.76, 0.22, 7.07], [0.03, 6.07, 1.95], [3.65, 6.0, 4.78], [8.4, 3.72, 8.43], [3.07, 1.83, 7.47]], "N": [[1.3, 3.55, 2.44], [7.76, 3.9, 2.85], [6.36, 7.21, 8.54], [7.31, 0.9, 8.38], [2.0, 8.48, 6.77], [4.17, 4.78, 0.44], [8.37, 7.76, 0.9], [3.25, 0.52, 0.92], [2.39, 6.08, 2.27], [0.29, 5.93, 2.94], [6.26, 7.53, 2.29], [0.95, 0.66, 4.66], [5.01, 3.03, 1.88], [0.9, 0.72, 0.03], [1.97, 7.35, 0.13], [6.65, 0.36, 6.04], [2.52, 2.88, 0.45], [8.55, 1.54, 2.75], [6.88, 5.24, 1.16], [5.3, 3.38, 4.25], [8.57, 3.15, 0.4], [3.7, 6.42, 7.46], [1.4, 4.96, 0.14], [4.82, 5.43, 2.77], [2.18, 2.38, 5.46], [1.99, 7.22, 4.55], [3.24, 4.04, 7.07], [4.25, 7.13, 0.93], [1.36, 8.43, 2.42], [6.59, 4.83, 7.67], [3.91, 8.06, 3.1], [5.86, 1.0, 3.18], [1.45, 6.01, 6.76], [4.61, 1.81, 5.99], [0.05, 3.05, 4.88], [2.96, 1.56, 3.13], [4.95, 2.77, 8.25], [6.69, 6.81, 5.53], [6.85, 2.78, 6.37], [4.49, 5.62, 5.22], [8.45, 7.8, 7.12], [0.04, 1.44, 6.87], [1.86, 4.82, 4.55], [4.55, 8.1, 5.46]]}}, "density": {"method": "It's an input.", "g_per_cm3": 2.82}, "pressure": {"method": "The static pressure at that density, in r²SCAN+rVV10 by our DFT code.", "known_error": "It was within 1.5 GPa of VASP's in 19 films. It depends on the quench, and isn't a prediction of a deposited film's stress.", "caution": "Some of these results are doubtful; see the notes after them.", "gpa": 10.0, "notes_on_the_results": {"caution": ["At this density the quenched network is strongly compressed, so the values below aren't those of a film that is free of stress."]}}, "thermal_conductivity": {"method": "Calculated by the harmonic theory of Allen and Feldman, in r²SCAN+rVV10 without spin, by our plane-wave PAW DFT code. That relaxed the cell's atoms again at its volume, to 0.003 eV/Å, and found its force constants by perturbation theory, at 500 eV and the k-point (¼, ¼, ¼). They were interpolated to 4×4×4 wavevectors, with the long-ranged forces of the Born charges. A mode's diffusivity sums its couplings to the others by the heat flux, and we gave that sum's delta function a Gaussian's standard deviation of 2.5 meV, which is four spacings of the lower half of the modes. The modes have Bose–Einstein statistics, and the structure is frozen at every temperature. Anharmonicity, the long free paths of sound waves, any electrons' heat and a film's interfaces are left out.", "known_error": "It failed its check, and can read far too low. For 17 films of silicon nitride, silicon and carbon at room temperature, it gave a median 0.7 of the measured value, and 0.4 to 1.0 for eight in ten. It told them apart no better than one constant does. Hydrogenated silicon came out at a third of the measured value, and a bulk diamond-like carbon at under a tenth. Three carbon films read 0.8 to 1.5 at room temperature, and 0.4 to 0.9 at 100 K.", "cautions": ["Some of these results are doubtful; see the notes after them."], "at_300_k_w_per_m_k": 1.88, "along_x_y_and_z_at_300_k_w_per_m_k": [1.58, 2.22, 1.83], "by_temperature_w_per_m_k": {"100 K": 0.462, "150 K": 0.858, "200 K": 1.25, "250 K": 1.59, "300 K": 1.88, "400 K": 2.3, "500 K": 2.59, "600 K": 2.78}, "notes_on_the_results": {"cautions": ["In this cell, halving or doubling the Gaussian changes the value at 100 K by 30%."]}}, "dielectric_response": {"method": "Perturbation theory in r²SCAN+rVV10 by our DFT code, on a shifted 2×2×2 mesh, with the ions' part from the harmonic modes at Γ. One soft mode can dominate that part in a cell.", "known_error": "These weren't checked against measurements, and defect levels in a quenched cell's gap can inflate them. In 16 cells the electronic constant was a median 7% above that of a method in VASP, and the static one 11%.", "electronic_dielectric_constant": 5.23, "static_dielectric_constant": 9.34, "mean_born_charges_e": {"B": 1.83, "H": -0.06, "N": -2.11}}, "notes_on_the_results": {"remarks": ["2 of the 6 melts ended with crystallites or stacked layers, and are left out."]}, "run_times": ["r²SCAN+rVV10 relaxation, perturbation theory with a field and Allen–Feldman sums in our DFT code (108 atoms): 362 s on 16 vCPUs (AMD EPYC)."]}